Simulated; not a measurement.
{"formula": "RbYS2", "space_group": "R-3m", "property": "Bader charges", "method": {"name": "r²SCAN+rVV10, with Bader's analysis of the density", "program": "our DFT code", "known_error": "In our tests on over 100 crystals, our DFT code's and VASP's mean charges of an element differed by 0.01 e in the median, and by about 0.3 e at most, in perchlorates, where our DFT code's match a calculation with all the electrons."}, "notes": ["A Bader charge is not an oxidation state: in a salt it's usually smaller, and in an alloy it also counts how the atoms share the space.", "Our own script averages the atoms' charges, and gives any maximum of the density on a bond between two like atoms of a non-metal or metalloid to those atoms.", "The remaining notes are on the crystal's structure and ground state.", "The gap in r²SCAN+rVV10 is typically 20 to 30% too narrow, by our tests."], "values": {"mean_charges_e": {"Rb": 0.8, "Y": 2.04, "S": -1.42}, "mean_basin_volumes_Å3": {"Rb": 27.1, "Y": 14.6, "S": 33.1}}, "structure": {"cell": {"a": 4.046, "c": 22.828}, "sites": [["Rb", "3a", 0, 0, 0], ["Y", "3b", 0, 0, 0.5], ["S", "6c", 0, 0, 0.2313]], "relaxed_in": "r²SCAN+rVV10", "starting_structure": "a measured one from the Crystallography Open Database"}, "ground_state": {"method": "r²SCAN+rVV10", "program": "our DFT code", "energy_above_hull_meV_per_atom": 0, "magnetic_order": "none"}, "run_times": {"this_property": ["Our DFT code, r²SCAN+rVV10 single point with Bader charges (4 atoms, 392 k-points): 8 s on 4 vCPUs (AMD EPYC)."]}}